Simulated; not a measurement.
{"material": "amorphous Al₅₄La₄₆ oxide", "family": "amorphous high-κ oxides", "design": {"base": "Al", "second": "La", "second_percent": 46, "third": null, "third_percent": 0, "fourth": null, "fourth_percent": 0, "nitrogen": 0}, "nominal_atomic_percent": {"Al": 21.6, "La": 18.4, "O": 60.0}, "method": "One cell of this glass, which learned potentials quenched from the melt and DFT then relaxed. One cell's values scatter about the glass's. Springs kept the hot anions from pairing. So fast a quench leaves more disorder than a real glass has, and the composition may really crystallise or unmix. VASP then calculated the cells in r²SCAN+rVV10 at one k-point, without spin. A cell counts as relaxed if no force is over 0.15 eV/Å. A learned potential proposes how the ions follow a strain or a field, and directions in which it slides are pinned. That can leave one cell's modulus a fifth too high. The moduli are Voigt's averages, an upper bound. Neighbours are counted within 1.32 times the cation's usual distance to its three nearest anions, and their means are over the cations. The mean bond length averages each kind of bond's median. The formation energy is from the elements' crystals and molecules, whose runs had their own cutoff and k-meshes, with no correction. The electrons' responses are plain r²SCAN's. The spectrum is of independent electrons on a finer mesh, with the empty bands raised by HSE06's shift. Tauc's line is fitted where α is 30,000 to 200,000 per cm, and no gap is given where it ends well below the cells' lowest transitions. The index is at 633 nm, from ε∞ in a finite field, with that spectrum's dispersion.", "check_against_measurements": {"summary": "Against measurements on dense films and bulk glasses of oxides and oxynitrides, this method's mean error, and its root-mean-square error in a change, were: density 1% low and 5% (45 cases); Young's modulus 18% low and 21% (29 cases); index 1% high and 3% (34 cases); dielectric constant κ 3% low and 37% (76 cases); Tauc gap 13% low and 23% (31 cases, and 1 with no value). Over amorphous materials of all sorts, they were 1% high and 2% for 50 bond lengths, and 1% high and 13% for 53 coordination numbers. No formation energy or thermal conductivity was compared.", "properties": {"density": {"bar": "met", "least_change_taken_as_resolved": "12%"}, "Young's modulus": {"bar": "missed, with an error in a change of 21% (23% among films), against a bar of 11% and 64% for predicting no change", "least_change_taken_as_resolved": "26%"}, "refractive index": {"bar": "missed, with an error in a change of 4.1% among films, against a bar of 3.5% and 19% for predicting no change", "least_change_taken_as_resolved": "7%"}, "dielectric constant κ": {"bar": "missed, with an error in a change of 37% (45% among films), against a bar of 15% and 90% for predicting no change", "least_change_taken_as_resolved": "57%"}, "Tauc gap": {"bar": "missed, with an error in a change of 23%, against a bar of 9% and 39% for predicting no change", "least_change_taken_as_resolved": "26%"}, "mean bond length": {"bar": "missed, with an error in a change of 2.7% among films, against a bar of 2% and 22% for predicting no change", "least_change_taken_as_resolved": "4%"}, "mean coordination number": {"bar": "missed, with an error in a change of 13% (15% among films), against a bar of 10% and 69% for predicting no change", "least_change_taken_as_resolved": "17%"}}}, "known_limit": "In the comparison with measurements, five of nine films with much La or Zr had a calculated κ of 1.6 to 1.8 times the measured one, though two of LaLuO₃ had a third too little. So a rise in κ that comes from adding either may not be real.", "atoms_in_the_cell": {"Al": 22, "La": 18, "O": 60}, "density_g_per_cm3": 4.773, "youngs_modulus_gpa": 99.739, "mean_coordination": 5.3, "mean_bond_length_angstrom": 2.156, "formation_energy_ev_per_atom": -3.499, "bulk_modulus_gpa": 91.41, "shear_modulus_gpa": 37.833, "failures": [], "structure_from_the_learned_potential": {"cubic_cell_side_angstrom": 11.218, "positions_angstrom": {"Al": [[10.281, 5.927, 7.812], [2.858, 9.228, 4.863], [6.14, 4.514, 5.181], [7.48, 3.55, 10.464], [0.95, 7.501, 9.692], [3.812, 4.798, 3.233], [11.063, 9.648, 0.535], [10.174, 9.927, 9.281], [3.322, 0.291, 6.847], [5.42, 7.36, 4.503], [0.567, 8.423, 6.909], [8.747, 9.738, 6.887], [0.031, 2.29, 5.368], [8.43, 8.332, 4.508], [5.753, 6.132, 9.4], [7.365, 6.756, 7.017], [4.781, 8.427, 10.931], [1.258, 3.598, 7.693], [3.638, 10.215, 2.006], [3.077, 3.066, 5.063], [9.854, 7.272, 2.345], [0.48, 0.857, 8.073]], "La": [[3.497, 6.46, 7.153], [6.59, 11.044, 9.159], [0.004, 5.46, 4.586], [9.409, 1.213, 0.247], [3.209, 4.521, 10.622], [10.774, 10.374, 3.577], [4.974, 2.872, 7.918], [3.025, 0.361, 10.0], [5.255, 1.911, 1.57], [10.722, 4.806, 0.264], [6.589, 5.652, 1.688], [7.286, 9.954, 1.722], [8.789, 3.046, 7.529], [8.35, 7.57, 10.204], [1.367, 2.002, 1.994], [8.481, 2.672, 3.262], [2.068, 7.24, 2.008], [6.111, 11.103, 4.93]], "O": [[4.87, 6.351, 3.189], [4.742, 9.915, 10.036], [5.053, 5.129, 8.214], [2.508, 9.567, 3.183], [8.17, 8.107, 6.331], [4.376, 6.865, 10.178], [3.916, 7.858, 5.251], [3.652, 1.852, 6.111], [6.415, 1.651, 3.623], [6.172, 6.252, 5.774], [8.958, 8.799, 2.77], [7.048, 0.474, 0.175], [9.355, 6.82, 4.077], [0.487, 9.162, 10.164], [2.258, 5.563, 3.628], [11.154, 5.987, 2.326], [4.316, 4.392, 5.122], [3.187, 0.501, 1.175], [8.567, 5.593, 7.571], [6.774, 3.384, 6.348], [10.892, 4.3, 7.763], [3.638, 8.767, 0.986], [1.55, 6.479, 10.969], [9.2, 3.46, 10.112], [2.5, 4.691, 8.144], [7.243, 3.252, 0.978], [9.975, 3.436, 5.006], [10.299, 2.893, 1.637], [8.921, 0.42, 2.479], [1.749, 7.807, 8.142], [8.487, 9.526, 8.749], [0.489, 1.265, 4.077], [9.427, 9.724, 11.077], [3.176, 2.965, 3.333], [3.848, 10.472, 5.575], [4.537, 0.51, 8.113], [0.039, 8.483, 1.802], [6.966, 4.504, 3.655], [10.558, 6.728, 9.364], [1.48, 2.191, 8.68], [1.233, 8.921, 5.395], [10.691, 1.52, 6.812], [6.979, 2.462, 9.124], [6.604, 7.342, 8.494], [6.443, 8.096, 0.299], [4.419, 4.433, 1.539], [4.217, 2.375, 10.324], [10.577, 0.413, 9.361], [8.897, 6.517, 1.022], [6.85, 5.234, 10.406], [5.208, 10.677, 2.618], [1.447, 3.374, 5.827], [6.641, 8.565, 4.122], [9.127, 9.937, 5.102], [0.231, 0.004, 1.152], [10.568, 9.545, 7.527], [7.479, 11.074, 6.885], [1.473, 3.62, 0.384], [11.078, 6.822, 6.55], [1.862, 11.049, 7.681]]}}, "structure_relaxed_by_dft": {"cubic_cell_side_angstrom": 11.214, "positions_angstrom": {"Al": [[10.272, 5.925, 7.813], [2.83, 9.186, 4.867], [6.166, 4.503, 5.163], [7.504, 3.56, 10.462], [0.926, 7.5, 9.704], [3.82, 4.785, 3.209], [11.04, 9.639, 0.548], [10.162, 9.951, 9.284], [3.307, 0.28, 6.831], [5.393, 7.337, 4.524], [0.537, 8.445, 6.907], [8.735, 9.759, 6.889], [0.051, 2.289, 5.356], [8.414, 8.337, 4.526], [5.782, 6.102, 9.428], [7.364, 6.75, 7.015], [4.77, 8.411, 10.915], [1.292, 3.647, 7.641], [3.627, 10.189, 2.012], [3.11, 3.04, 5.022], [9.845, 7.273, 2.363], [0.488, 0.885, 8.066]], "La": [[3.576, 6.622, 7.346], [6.568, 11.019, 9.168], [0.018, 5.474, 4.604], [9.384, 1.213, 0.254], [3.204, 4.498, 10.567], [10.772, 10.356, 3.593], [5.03, 2.839, 7.874], [3.018, 0.369, 9.987], [5.241, 1.91, 1.56], [10.728, 4.791, 0.277], [6.597, 5.666, 1.687], [7.262, 9.969, 1.763], [8.818, 3.026, 7.539], [8.351, 7.575, 10.211], [1.36, 1.978, 1.976], [8.483, 2.68, 3.262], [2.064, 7.226, 2.001], [6.054, 11.139, 4.957]], "O": [[4.859, 6.356, 3.177], [4.697, 9.872, 9.977], [5.039, 5.046, 8.32], [2.506, 9.511, 3.181], [8.151, 8.121, 6.35], [4.374, 6.849, 10.155], [3.875, 7.805, 5.284], [3.695, 1.812, 6.055], [6.408, 1.661, 3.613], [6.165, 6.23, 5.783], [8.928, 8.797, 2.779], [7.021, 0.454, 0.172], [9.377, 6.849, 4.103], [0.46, 9.156, 10.175], [2.252, 5.53, 3.586], [11.132, 5.976, 2.337], [4.367, 4.338, 5.041], [3.175, 0.468, 1.162], [8.557, 5.593, 7.59], [6.818, 3.368, 6.32], [10.901, 4.307, 7.725], [3.643, 8.751, 0.982], [1.557, 6.468, 10.963], [9.224, 3.46, 10.107], [2.474, 4.806, 8.096], [7.262, 3.24, 0.977], [9.995, 3.435, 4.981], [10.293, 2.9, 1.646], [8.904, 0.43, 2.472], [1.718, 7.851, 8.158], [8.472, 9.538, 8.755], [0.501, 1.248, 4.071], [9.407, 9.735, 11.081], [3.182, 2.935, 3.285], [3.821, 10.422, 5.584], [4.533, 0.499, 8.084], [0.019, 8.476, 1.823], [7.013, 4.541, 3.645], [10.544, 6.714, 9.374], [1.527, 2.227, 8.617], [1.191, 8.945, 5.387], [10.691, 1.526, 6.801], [7.005, 2.458, 9.131], [6.56, 7.324, 8.477], [6.435, 8.112, 0.29], [4.424, 4.441, 1.505], [4.224, 2.35, 10.309], [10.587, 0.443, 9.364], [8.887, 6.527, 1.032], [6.908, 5.251, 10.428], [5.177, 10.675, 2.647], [1.481, 3.355, 5.8], [6.617, 8.545, 4.146], [9.126, 9.934, 5.11], [0.23, 0.003, 1.145], [10.544, 9.566, 7.534], [7.478, 11.106, 6.887], [1.471, 3.573, 0.339], [11.049, 6.848, 6.559], [1.85, 11.046, 7.68]]}}, "run_times": ["melt and quench on the learned potential PET-MAD-S 1.6 (with VASP's single points, to correct its pressure), 6 runs (100 atoms): 3,778 to 7,904 s each on 4 vCPUs (AMD EPYC, Intel Xeon).", "r²SCAN+rVV10 relaxation in VASP, 6 runs (100 atoms): 300 to 2,485 s each on 16 vCPUs (AMD EPYC, Intel Xeon).", "r²SCAN response to a field in VASP, 4 runs (100 atoms): 2,413 to 3,812 s each on 16 vCPUs (AMD EPYC).", "r²SCAN+rVV10 force constants in VASP, 4 runs (100 atoms): 743 to 1,813 s each on 16 vCPUs (AMD EPYC, Intel Xeon).", "r²SCAN+rVV10 elastic constants in VASP, 6 runs (100 atoms): 1,169 to 2,961 s each on 16 vCPUs (AMD EPYC, Intel Xeon).", "HSE06 levels in VASP, 4 runs (100 atoms): 340 to 462 s each on 16 vCPUs (AMD EPYC, Intel Xeon).", "r²SCAN optical spectrum in VASP, 4 runs (100 atoms): 1,142 to 1,576 s each on 16 vCPUs (AMD EPYC, Intel Xeon).", "r²SCAN response to a field in VASP (again, by damped steps, as the Born charges had missed their sum rule) (100 atoms): 3,593 s on 16 vCPUs (AMD EPYC)."]}